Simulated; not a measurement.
{"formula": "MgSn2O3", "space_group": "Pnma", "property": "point defect", "of": {"defect": "O vacancy", "site": ["O", "4c", 0.088, 0.25, 0.0513]}, "method": {"name": "HSE06 supercell at one k-point, with the atoms held where r²SCAN left them after a search in PBEsol, and corrected for its size", "program": "VASP 6.6.1, with our DFT code for the band gap and the permittivities, and pydefect 0.10.1 for the correction", "known_error": "Seven anion vacancies' levels were 0.5 eV from measured ones on average."}, "notes": ["Charges from +2 to 0 were calculated, in a supercell of 96 atoms whose images lie 9.6 Å apart. There, at one mean-value k-point, away from Γ, VASP relaxed nine defect structures with PBEsol, and then, with r²SCAN, the best at each charge that the defect held. A relaxation stops, often at its first step in the second functional, once it is predicted to gain under 4 meV more in the first or 8 meV in the second, and that gain is counted. One that runs out of steps may have up to 50 meV left. The size correction (after Kumagai and Oba) uses a static permittivity of 12 to 20 by axis. Of three sites it is on the one that is lowest at a charge of +2, by 0.04 and 0.63 eV in PBEsol. Its other charges were started only there, and on another site its levels may differ.", "VASP then ran HSE06 on three of the defect's structures and on the perfect cell, with the atoms held. Those are the states that were stable in r²SCAN or might become so, and the hybrid hasn't tested any other charge. The valence-band top is the perfect cell's highest level, moved by r²SCAN's step from its k-point to the true top, and the gap of 1.6 eV is HSE06's by our DFT code. These values leave out spin–orbit coupling, which hardly changes the ground state's gap.", "The remaining notes are on the crystal's structure and ground state.", "The gap in r²SCAN is typically 20 to 30% too narrow, by our tests."], "caution": "Some of these results are doubtful; see the notes after them.", "structure": {"cell": {"a": 6.298, "b": 3.62, "c": 16.485}, "sites": [["Mg", "4c", 0.2205, 0.25, 0.1681], ["Sn", "4c", 0.2677, 0.25, 0.5037], ["Sn", "4c", 0.3571, 0.25, 0.8326], ["O", "4c", 0.0409, 0.25, 0.2675], ["O", "4c", 0.088, 0.25, 0.0513], ["O", "4c", 0.1771, 0.25, 0.6346]], "relaxed_in": "r²SCAN", "starting_structure": "a calculated one from the Open Quantum Materials Database"}, "values": {"host_band_gap_eV": 1.62, "stable_charges": [2, 1, 0], "further_charges_may_be_stable": true, "transition_levels": [{"charges": "+2/+1", "above_valence_band_eV": 0.39, "below_conduction_band_eV": 1.23}, {"charges": "+1/0", "above_valence_band_eV": 0.6, "below_conduction_band_eV": 1.02}]}, "ground_state": {"method": "r²SCAN", "program": "our DFT code", "energy_above_hull_meV_per_atom": 101, "magnetic_order": "none"}, "notes_on_the_results": {"notes": ["As the Fermi level rises through the gap, the defect's charge goes from +2 to +1, then 0. (+2/+1) lies 0.39 eV above the valence-band top and 1.23 eV below the conduction-band bottom. (+1/0) lies 0.60 eV above the valence-band top and 1.02 eV below the conduction-band bottom. No negative state was found to be stable in the gap.", "Counting from the valence-band top, the study from r²SCAN's energies, in the same gap, has (+2/+1) at 0.32 eV; (+1/0) at 0.55 eV.", "At a charge of +2, its nearest Mg (at first 2.10 Å away) moves about 0.35 Å outwards, and its 3 nearest Sn (at first 2.17 to 2.21 Å away) move about 0.2 Å outwards. At a charge of +1, with one unpaired electron and 41% of the atoms' spin on two Sn, its nearest Mg (at first 2.10 Å away) moves about 0.35 Å outwards, and its 3 nearest Sn (at first 2.17 to 2.21 Å away) move by up to 0.2 Å outwards. At a charge of 0, its nearest Mg (at first 2.10 Å away) moves about 0.3 Å outwards, and its 3 nearest Sn (at first 2.17 to 2.21 Å away) move about 0.05 Å inwards.", "No run was made at a negative charge, since the search stops where PBEsol shows no level of the defect's own for more electrons, so such a state isn't ruled out.", "The charge +1 is stable by only 0.10 eV, which is within this method's error, so it may not be stable at all."]}, "run_times": {"this_property": ["Our DFT code, r²SCAN single point (24 atoms, 30 k-points): 14 s on 4 vCPUs (AMD EPYC).", "Our DFT code, HSE06 single point with band energies (24 atoms, 64 k-points, bands at 1 k-point): 2.7 min on 32 vCPUs (AMD EPYC).", "Our DFT code, r²SCAN single point with band energies (24 atoms, 64 k-points, bands at 4 k-points): 30 s on 4 vCPUs (AMD EPYC).", "Our DFT code, r²SCAN DFPT Γ-point phonons, permittivity and Born charges with their ground state (24 atoms, 48 k-points, 231-point k-mesh for the density and further k-points of its own for the field's response): 4.8 min on 16 vCPUs (AMD EPYC).", "pydefect, finite-size charge corrections, 10 runs: 2 to 4 s each on 4 vCPUs, summing to 27 s.", "Its runs, timed or not, include those on the perfect crystal, and the semilocal search for the defect's structures."]}}